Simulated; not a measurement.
{"formula": "BaZnIn2Sn", "space_group": "I4mm", "property": "phonon-limited electrical resistivity", "method": {"name": "Harmonic phonons and their coupling to the electrons by linear response in PBEsol, with spin–orbit coupling, and then the Boltzmann equation, whose result our own script scales to the converged plasma energy", "program": "dft", "known_error": "In our tests on 16 heavy metals it gave 0.6 to 1.3 times the measured resistivities, and typically 0.85 times."}, "notes": ["The mesh of phonons stands for a supercell 12 Å wide. The electrons' smearing of 0.4 eV, with which the phonons were calculated, can hide a weak charge-density wave. For the sums over the Fermi surface, the phonons and their coupling were interpolated onto a much denser mesh.", "The resistivity that is given without an axis is the inverse of the conductivity's mean over directions, the mean free path is a mean too, and the plasma energy a root mean square.", "In our tests on 19 superconductors, which were without spin–orbit coupling, λ in PBEsol missed the value inferred from experiment by a factor of 1.4 on average.", "It's in PBEsol since we don't run r²SCAN's linear response with spin–orbit coupling."], "caution": "Some of these results are doubtful; see the notes after them.", "values": {"resistivity_300K_microohm_cm": 30, "resistivity_by_axis_300K_microohm_cm": {"a": 25, "c": 56}, "resistivity_rise_300K_percent_per_K": 0.34, "resistivity_77K_microohm_cm": 6.5, "resistivity_of_8nm_wire_along_best_of_three_axes_300K_microohm_cm": 60, "current_weighted_mean_free_path_300K_nm": 12, "drude_lifetime_300K_fs": 14, "electronic_thermal_conductivity_by_wiedemann_franz_300K_W_per_m_K": 24, "plasma_energy_eV": 3.3, "plasma_energy_by_axis_eV": {"a": 3.7, "c": 2.4}, "root_mean_square_fermi_speed_1e6_m_per_s": 0.73, "states_of_both_spins_at_fermi_level_per_eV_per_atom": 0.22, "electron_phonon_coupling_lambda": 0.28, "transport_electron_phonon_coupling": 0.28, "phonon_energy_below_which_half_of_the_transport_coupling_lies_meV": 8.6, "phonon_energy_below_which_half_of_the_resistivity_at_77K_lies_meV": 7.4}, "structure": {"cell": {"a": 4.89, "c": 11.639}, "sites": [["Ba", "2a", 0, 0, 0], ["Zn", "2a", 0, 0, 0.3719], ["In", "4b", 0, 0.5, 0.2579], ["Sn", "2a", 0, 0, 0.6034]], "relaxed_in": "r²SCAN", "starting_structure": "a guess, made by putting other elements into another crystal's structure, and relaxing or resizing it with learned potentials"}, "ground_state": {"method": "r²SCAN", "program": "dft", "energy_above_hull_meV_per_atom": 7, "magnetic_order": "none"}, "notes_on_the_results": {"notes": ["The values aren't for the structure given, but for the one to which it relaxes again in PBEsol without spin–orbit coupling, where its volume is 3.5% smaller.", "In μΩ cm, the resistivity is 1207 times the transport coupling, λ_tr, over the square of the plasma energy in eV, times 0.99 for how fully 300 K excites the phonons, and times 1.00 for the rest: the current favours the states that scatter least, and the bands change within kT of the Fermi level. The rise with temperature and the value at 77 K are by Ziman's formula, which at 77 K lay 10 to 80% above the full Boltzmann equation in our tests.", "The wire is a square one along a, the best of three directions at right angles, whose walls scatter every electron diffusely. Wires in other directions may differ: in our two tests on cubic metals, they gave up to 7% more in NiAl, and about twice as much in ReO₃.", "The mean free path isn't scaled to the converged plasma energy, and its convergence with the mesh for the Fermi surface wasn't checked. With an eighth of the points on the mesh for the Fermi surface, the resistivity comes out within 1%, and the wire's differs by under 1%. The full mesh's density of states is within 3% of the converged one. The phonons' own mesh wasn't refined. The phonons were calculated directly at none of the wavevectors that would double the primitive cell, so an instability there could be missed."]}, "run_times": {"this_property": ["PBEsol single point, 2 runs (5 atoms): 6 s (75 k-points) and 16 s (600 k-points) on 4 vCPUs (Intel Xeon).", "PBEsol relaxation (5 atoms, 256 k-points, 5 steps): 15 s on 4 vCPUs (Intel Xeon).", "PBEsol+SOC DFPT electron–phonon coupling with its ground state, Boltzmann resistivity and Eliashberg equations (5 atoms, 243 k-points, 9-point q-mesh, 9,000-point fine k- and q-mesh): 3.6 h on 60 vCPUs (Intel Xeon).", "Together these used 213 vCPU-hours."]}}